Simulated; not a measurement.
{"formula": "LaCoRhGa2", "space_group": "P2_1/m", "property": "electric field gradients and quadrupole couplings", "method": {"name": "r²SCAN", "program": "dft", "known_error": "In our tests on 74 crystals, none a known magnet or with a U, 83 quadrupole couplings lay typically 10% from the measured ones, but small ones can be far off, and in four salts with nearly degenerate d orbitals Fe's Mössbauer splittings were mostly 1.6 to 3 times too large."}, "notes": ["The gradients are for atoms at rest. Vzz is the tensor's principal value of largest size. A coupling is the size of eQVzz/h, for the isotope's tabulated quadrupole moment Q (Stone, IAEA, INDC(NDS)-0833, 2021). A site's number counts its element's sites in the structure's order.", "The gradients are those of the magnetic state, whose order, uneven filling of the orbitals or slight distortion can give a site a gradient or an asymmetry that the structure's symmetry forbids. Where it makes a site's atoms differ, the largest is given. An NQR line leaves out the hyperfine field of that order, which would split it.", "The remaining notes are on the crystal's structure and ground state.", "r²SCAN puts the magnetic metals Cr, Fe and Co too low in energy beside many of their compounds, so one that has been made can seem unstable, most of all where that element is among its competing phases.", "r²SCAN can give a metal moments that are too large, or that the real one lacks, and can choose the wrong order."], "caution": "Some of these results are doubtful; see the notes after them.", "structure": {"cell": {"a": 4.426, "b": 4.315, "c": 9.445, "beta": 90.32}, "sites": [["La", "2e", 0.2335, 0.25, 0.2586], ["Co", "2e", 0.1813, 0.25, 0.8959], ["Rh", "2e", 0.7472, 0.25, 0.5013], ["Ga", "2e", 0.2495, 0.25, 0.636], ["Ga", "2e", 0.6974, 0.25, 0.9979]], "relaxed_in": "r²SCAN", "starting_structure": "a calculated one from the Open Quantum Materials Database"}, "values": {"sites": {"La": {"Vzz_1e21_V_per_m2": -4.94, "asymmetry": 0.64, "isotope": "139La", "quadrupole_coupling_size_MHz": 24.6, "highest_NQR_line_MHz": 5.05}, "Co": {"Vzz_1e21_V_per_m2": -5.01, "asymmetry": 0.07, "isotope": "59Co", "quadrupole_coupling_size_MHz": 50.9, "highest_NQR_line_MHz": 10.9}, "Rh": {"Vzz_1e21_V_per_m2": 8.8, "asymmetry": 0.06}, "Ga1": {"Vzz_1e21_V_per_m2": -5.02, "asymmetry": 0.09, "Vzz_axis": "towards a neighbouring Co", "isotope": "69Ga", "quadrupole_coupling_size_MHz": 20.8, "highest_NQR_line_MHz": 10.4}, "Ga2": {"Vzz_1e21_V_per_m2": 3.45, "asymmetry": 0.8, "Vzz_axis": "along c", "isotope": "69Ga", "quadrupole_coupling_size_MHz": 14.3, "highest_NQR_line_MHz": 7.87}}}, "ground_state": {"method": "r²SCAN", "program": "dft", "energy_above_hull_meV_per_atom": 113, "magnetic_order": "antiferromagnetic"}, "notes_on_the_results": {"notes": ["By Löwdin's projections, Ga1's p orbital along the axis of Vzz holds 0.85 electrons, and the two across it 0.71 each on average; Ga2's p orbital along the axis of Vzz holds 0.78 electrons, and the two across it 0.80 each on average. These counts move charge from anions to cations, so they compare only between sites with like neighbours, and to about 0.03 electron. In our tests an imbalance of under 0.2 electron followed the gradient poorly.", "At La, Co and Rh, a coarser mesh of k-points may change the gradient by up to a quarter, or by 0.04 × 10²¹ V/m² where it is small.", "Where the asymmetry is near 1, Vzz's sign and axis say little.", "The remaining notes are on the crystal's structure and ground state.", "The crystal's relaxation began in space group P4/nmm with 10 atoms in the primitive cell, and didn't keep that symmetry."]}, "run_times": {"this_property": ["r²SCAN single point with electric field gradients, 2 runs (20 atoms, spin-polarised): 4.8 min (252 k-points) and 7.7 min (512 k-points) on 16 vCPUs (AMD EPYC).", "r²SCAN single point (20 atoms, 256 k-points, spin-polarised): 5.3 min on 16 vCPUs (AMD EPYC).", "Together these used 4.7 vCPU-hours."]}}